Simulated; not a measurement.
{"formula": "ErScS3", "space_group": "Pnma", "property": "refractive index and optical absorption", "method": {"name": "r²SCAN by independent particles, moved to HSE06's gap, without excitons, local fields, phonons or spin–orbit coupling", "program": "our DFT code"}, "notes": ["The 4f electrons of Er are held in the core, so every transition from or to them is missing, and the real crystal can absorb light below these onsets.", "The onsets share the error of HSE06's gap. In our tests on six semiconductors with 4f electrons in the core, HSE06's gap was narrower than the measured one, mostly an edge of absorption, by 0.35 eV on average and by up to 0.6.", "The remaining notes are on the crystal's structure and ground state.", "Er is calculated as trivalent, with its 4f electrons held in the core, so their moment and levels are left out. Its PAW file is pslibrary's, regenerated with an added f projector that was set by agreement with VASP.", "The gap in r²SCAN is usually too narrow, but the 4f levels that are left out, above all Pr's and Tb's, can really lie inside a wide gap, and make the real one narrower still."], "structure": {"cell": {"a": 6.953, "b": 9.512, "c": 6.338}, "sites": [["Er", "4c", 0.101, 0.25, 0.458], ["Sc", "4a", 0, 0, 0], ["S", "4c", 0.4492, 0.25, 0.6483], ["S", "8d", 0.184, 0.5733, 0.676]], "relaxed_in": "r²SCAN", "starting_structure": "a calculated one from the Materials Project"}, "values": {"refractive_index_at_long_wavelengths": 2.6, "electronic_permittivity": 6.74, "refractive_index_at_589_nm": 2.78, "refractive_index_at_589_nm_by_polarisation": {"along a": 2.84, "along b": 2.75, "along c": 2.76}, "birefringence_at_long_wavelengths": 0.065, "birefringence_at_589_nm": 0.082, "abbe_number": 10, "onset_of_direct_absorption_at_1_per_μm_eV": 3.1, "onset_above_band_gap_eV": 0.4, "onset_of_direct_absorption_at_10_per_μm_eV": 3.33, "direct_absorption_at_589_nm_per_μm": 0, "efficiency_of_an_ideal_solar_cell_0.5_μm_thick_by_direct_absorption_percent": 3.4}, "ground_state": {"method": "r²SCAN", "program": "our DFT code", "energy_above_hull_meV_per_atom": 16, "magnetic_order_without_4f_moments": "none"}, "notes_on_the_results": {"notes": ["Every transition is moved up by 0.71 eV, which makes the least direct gap 2.96 eV, as in HSE06. The band gap in HSE06 is 2.70 eV, and without phonons nothing is absorbed between the two.", "The transition across r²SCAN's least direct gap, at Γ, is weak: its Kane energy 2|p|²/m is 0.32 eV, as a mean over polarisations (0.67 along a, 0.28 along b and 0.00 along c). That is summed over the 2 transitions within about 0.03 eV of the lowest. The first transition at that point whose mean Kane energy is 1 eV or more lies 0.20 eV higher.", "The polarisations' onsets lie close together: their spread, from where one reaches 1 per μm to where all do, is 0.06 eV.", "Up to 10 eV, the mean ε₂, smoothed, has a peak of 9.6 at 4.6 eV.", "Sunlight (AM1.5G) offers 4.0 mA/cm² above the band gap of 2.70 eV, of which a film 500 nm thick on a mirror, with no reflection at its front, absorbs 1.5 by direct transitions. With only the radiative loss of a perfect absorber with that gap, a film's efficiency would be 3.4%.", "The remaining notes are on the crystal's structure and ground state.", "The crystal's relaxation began in space group Pna2_1 with 20 atoms in the primitive cell, and ended within 0.03 Å of the higher symmetry of space group Pnma."], "on_the_method": {"known_error": "We have no test with 4f electrons held in the core, and in our tests on 54 other crystals with direct gaps over 1.2 eV, it missed the refractive index measured below the gap by 3% on average."}}, "run_times": {"this_property": ["Our DFT code, HSE06 single point with band energies (20 atoms, 24 k-points, bands at 4 k-points): 4.7 min on 16 vCPUs (AMD EPYC).", "Our DFT code, r²SCAN single point with independent-particle optics, 2 runs (20 atoms, 54 k-points): 30 s (1 k-point for the optics, 73 empty bands) and 12 min (120 empty bands) on 4 vCPUs (AMD EPYC).", "Together these used 2.1 vCPU-hours."]}}